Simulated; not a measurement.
{"formula": "YP5", "space_group": "P2_1/m", "property": "point defect", "of": {"defect": "C on P's site", "site": ["P", "4f", 0.3847, 0.5919, 0.0456]}, "method": {"name": "HSE06 supercell at one k-point, with the atoms held where r²SCAN left them after a search in PBEsol, and corrected for its size", "program": "VASP 6.6.1, with our DFT code for the band gap and the permittivities, and pydefect 0.10.1 for the correction", "known_error": "Only two deep acceptors' levels were checked, which were 0.06 and 0.13 eV deeper than measured."}, "notes": ["Only the nearest neighbours are listed, so longer bonds may be left out."], "caution": "Some of these results are doubtful; see the notes after them.", "values": {"host_band_gap_eV": 0.71, "stable_charges": [1, 0, -1], "transition_levels": [{"charges": "+1/0", "above_valence_band_eV": 0.27, "below_conduction_band_eV": 0.43}, {"charges": "0/-1", "above_valence_band_eV": 0.32, "below_conduction_band_eV": 0.39}]}, "structure": {"cell": {"a": 4.97, "b": 9.419, "c": 5.367, "beta": 102.24}, "sites": [["Y", "2e", 0.003, 0.25, 0.3475], ["P", "2e", 0.2809, 0.25, 0.8936], ["P", "4f", 0.2881, 0.5287, 0.4035], ["P", "4f", 0.3847, 0.5919, 0.0456]], "relaxed_in": "r²SCAN", "starting_structure": "a calculated one from the Materials Project"}, "ground_state": {"method": "r²SCAN", "program": "our DFT code", "energy_above_hull_meV_per_atom": 0, "magnetic_order": "none"}, "notes_on_the_results": {"notes": ["Charges from +3 to −1 were calculated, in a supercell of 48 atoms whose images lie 10.2 Å apart. There, at one mean-value k-point, away from Γ, VASP relaxed 17 defect structures with PBEsol, and then, with r²SCAN, the best at each charge that the defect held. A relaxation stops, often at its first step in the second functional, once it is predicted to gain under 4 meV more in the first or 8 meV in the second, and that gain is counted. One that runs out of steps may have up to 50 meV left. The size correction (after Kumagai and Oba) uses a static permittivity of 12.4 to 14.7 by axis. Of three sites it is on the one that is lowest at a charge of −1, by 0.61 and 0.68 eV in PBEsol. Its other charges were started only there, and on another site its levels may differ.", "VASP then ran HSE06 on three of the defect's structures and on the perfect cell, with the atoms held. Those are the states that were stable in r²SCAN or might become so, and the hybrid hasn't tested any other charge. The valence-band top is the perfect cell's highest level, moved by r²SCAN's step from its k-point to the true top, and the gap of 0.7 eV is HSE06's by our DFT code.", "As the Fermi level rises through the gap, the defect's charge goes from +1 to 0, then −1. (+1/0) lies 0.27 eV above the valence-band top and 0.43 eV below the conduction-band bottom. (0/−1) lies 0.32 eV above the valence-band top and 0.39 eV below the conduction-band bottom.", "Counting from the valence-band top, the study from r²SCAN's energies, in the same gap, has (+1/0) at 0.21 eV; (0/−1) at 0.39 eV.", "At a charge of −1, it has 3 P at 1.83 to 1.87 Å, where P had 3 P at 2.16 to 2.20 Å. At a charge of 0, with one unpaired electron and 48% of the atoms' spin on one C, it has 3 P at 1.82 Å, where P had 3 P at 2.16 to 2.20 Å, and lies 0.4 Å off the site. At a charge of +1, it has 3 P at 1.81 to 1.87 Å, where P had 3 P at 2.16 to 2.20 Å, and one P atom has moved 0.9 Å off its site.", "The charge 0 is stable by only 0.02 eV, which is within this method's error, so it may not be stable at all.", "The remaining notes are on the crystal's structure and ground state.", "In r²SCAN, a gap as narrow as this crystal's is often half the real one, or less."]}, "run_times": {"this_property": ["Our DFT code, r²SCAN single point (12 atoms, 40 k-points): 6 s on 4 vCPUs (AMD EPYC).", "Our DFT code, HSE06 single point with band energies (12 atoms, 72 k-points, bands at 2 k-points): 1.7 min on 16 vCPUs (AMD EPYC).", "Our DFT code, r²SCAN single point with band energies (12 atoms, 90 k-points, bands at 4 k-points): 12 s on 4 vCPUs (AMD EPYC).", "Our DFT code, r²SCAN DFPT Γ-point phonons, permittivity and Born charges with their ground state (12 atoms, 108 k-points, further k-points of its own for the field's response): 1.8 min on 16 vCPUs (AMD EPYC).", "pydefect, finite-size charge corrections, 20 runs: 2 to 3 s each on 4 vCPUs, summing to 43 s.", "Its runs, timed or not, include those on the perfect crystal, and the semilocal search for the defect's structures."]}}